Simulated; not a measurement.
{"formula": "BaIr2", "space_group": "P6/mmm", "property": "electric field gradients and quadrupole couplings", "method": {"name": "r²SCAN", "program": "dft", "known_error": "These runs use's own PAW data, which differ from the ground state's."}, "notes": ["The gradients are for atoms at rest. Vzz is the tensor's principal value of largest size. A coupling is the size of eQVzz/h, for the isotope's tabulated quadrupole moment Q (Stone, IAEA, INDC(NDS)-0833, 2021).", "Spin–orbit coupling is left out, which can move the gradients at and beside Ir. In our tests it moved some heavy elements' by next to nothing, and Bi's in Bi₂Se₃ by over half."], "caution": "Some of these results are doubtful; see the notes after them.", "structure": {"cell": {"a": 4.232, "c": 5.011}, "sites": [["Ba", "1a", 0, 0, 0], ["Ir", "2d", "1/3", "2/3", 0.5]], "relaxed_in": "r²SCAN", "starting_structure": "a calculated one from the Alexandria database"}, "values": {"sites": {"Ba": {"Vzz_1e21_V_per_m2": -18.4, "asymmetry": 0.03, "isotope": "137Ba", "quadrupole_coupling_size_MHz": 105, "highest_NQR_line_MHz": 52.5}, "Ir": {"Vzz_1e21_V_per_m2": 16.2, "asymmetry": 0.67, "Vzz_axis": "along c", "isotope": "191Ir", "quadrupole_coupling_size_MHz": 321, "highest_NQR_line_MHz": 172}}}, "ground_state": {"method": "r²SCAN", "program": "dft", "energy_above_hull_meV_per_atom": 198, "magnetic_order": "none", "kind_of_order_is_decided_in_this_method": null}, "notes_on_the_results": {"notes": ["By Löwdin's projections in the DFT code, Ir's d orbitals hold 7.88 electrons, and dxy + dx²−y² − (dxz + dyz)/2 − dz² is −0.26, with z along the axis of Vzz. These counts move charge from anions to cations, so they compare only between sites with like neighbours, and to about 0.03 electron. A positive imbalance makes Vzz more positive, but uneven p orbitals, which aren't counted, often outweigh it.", "The gradient at Ir is less sure than the known error says.", "At Ba, a coarser mesh of k-points may change the gradient by up to a quarter, or by 0.04 × 10²¹ V/m² where it is small.", "The remaining notes are on the crystal's structure and ground state.", "The crystal lies 198 meV per atom above another structure of this formula, one built by analogy with a form of BaIrP, in space group P4_332.", "In its magnetic order, a distortion strains the crystal by up to 2.6% and shifts atoms by up to 0.08 Å, which is averaged out in the structure that is given.", "We don't give a verdict on whether the magnetic order is decided, which is in doubt."]}, "run_times": {"this_property": ["r²SCAN single point with electric field gradients (6 atoms, 2,496 k-points): 2.2 min on 4 vCPUs (Intel Xeon).", "r²SCAN single point with electric field gradients on a coarser k-mesh as a check (6 atoms, 1,188 k-points): 23 s on 4 vCPUs (Intel Xeon).", "r²SCAN single point (6 atoms, 1,664 k-points): 11 s on 16 vCPUs (AMD EPYC).", "Together these used 13 vCPU-minutes."]}}